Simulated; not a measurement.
{"series": "Core levels after a step on hydroxylated α-Al₂O₃(0001), with 15.3 bridging OH per nm²: SiHL₃ binds at O–H and loses L as HL", "what_changes": "the ligand L", "about": "These values are gathered from the members' own records, and the series may have further members that aren't given here. A pair of members is compared in the methods that have both. The methods disagree on it if two put it in opposite orders, each by more than any stated margin, and it's otherwise too close to tell if one is within that margin. Signs are counted likewise. A percentage is null where the mean size is within the margin. Agreement between methods doesn't show that they're right.", "quantities": [{"quantity": "Si 2p3/2 binding energy from the clean face's vacuum level, in eV", "methods_and_checks": ["Plane-wave PAW DFT in VASP 6.6.1, as the difference of total energies with and without a core hole, corrected on a surface for the hole's periodic images. Each functional takes the same structure, which r²SCAN+rVV10 in our DFT code relaxed, mostly from a learned potential's proposal. Each element's binding energies are tied to one measured line, so the functionals' agreement on their size shows little, and it's their changes between members that test them. The runs have a frozen core, and on our test molecules r²SCAN's 2p shifts of Al, Si, P and S were on average 6 to 7% larger than all-electron PySCF's, by up to 0.6 eV, and some metals' were off by as large a share or more. A small shift whose initial- and final-state parts nearly cancel can be off by a larger one. A member with unlike atoms of an element gives the sort that its note names. Unless the quantity names an element, that atom can be of another element from one member to the next, as the one that binds comes first. Outside metals each face has its own zero, its vacuum level, so a change of binding energy between faces includes that of their potentials, and spectra wouldn't show it as it stands. Members can differ in their site and coverage, and their own records have the known errors."], "members": [{"member": "Cl", "note": "2p3/2 of Si in Cl2HSi, bonded to H and 2 Cl, and to O of the surface; its sort is unchecked against measurements", "r²SCAN": 106.77, "HSE06": 106.82, "PBEsol": 106.59}, {"member": "NMe₂", "note": "2p3/2 of Si in C4H13N2Si, bonded to H and 2 N, and to O of the surface; its sort is unchecked against measurements", "r²SCAN": 105.72, "HSE06": 105.75, "PBEsol": 105.61}], "agreement": {"margin": 0.1, "all methods": {"on_each_member's_sign": {"agree": 2, "disagree": 0}, "on_each_pair's_order": {"agree": 1, "disagree": 0}}, "HSE06 against r²SCAN": {"on_each_member's_sign": {"agree": 2, "disagree": 0}, "on_each_pair's_order": {"agree": 1, "disagree": 0}, "mean_difference": 0.04, "mean_absolute_difference_as_percent_of_the_mean_size": 0.0, "mean_absolute_difference_in_changes_between_members_as_percent_of_their_mean_size": 1.9}, "PBEsol against r²SCAN": {"on_each_member's_sign": {"agree": 2, "disagree": 0}, "on_each_pair's_order": {"agree": 1, "disagree": 0}, "mean_difference": -0.145, "mean_absolute_difference_as_percent_of_the_mean_size": 0.1, "mean_absolute_difference_in_changes_between_members_as_percent_of_their_mean_size": 6.7}}}, {"quantity": "shift from the substrate's own line, of a surface atom that the species has changed, in eV", "methods_and_checks": ["Plane-wave PAW DFT in VASP 6.6.1, as the difference of total energies with and without a core hole, corrected on a surface for the hole's periodic images. Each functional takes the same structure, which r²SCAN+rVV10 in our DFT code relaxed, mostly from a learned potential's proposal. Each element's binding energies are tied to one measured line, so the functionals' agreement on their size shows little, and it's their changes between members that test them. The runs have a frozen core, and on our test molecules r²SCAN's 2p shifts of Al, Si, P and S were on average 6 to 7% larger than all-electron PySCF's, by up to 0.6 eV, and some metals' were off by as large a share or more. A small shift whose initial- and final-state parts nearly cancel can be off by a larger one. A member with unlike atoms of an element gives the sort that its note names. Unless the quantity names an element, that atom can be of another element from one member to the next, as the one that binds comes first. Outside metals each face has its own zero, its vacuum level, so a change of binding energy between faces includes that of their potentials, and spectra wouldn't show it as it stands. Members can differ in their site and coverage, and their own records have the known errors."], "members": [{"member": "Cl", "note": "1s of surface O bonded to 2 Al, and to Si of the species; its sort is unchecked against measurements", "r²SCAN": 1.16, "HSE06": 1.16, "PBEsol": 1.11}, {"member": "NMe₂", "note": "1s of surface O bonded to 2 Al, and to Si of the species; its sort is unchecked against measurements", "r²SCAN": 0.92, "HSE06": 0.91, "PBEsol": 0.88}], "agreement": {"margin": 0.1, "all methods": {"on_each_member's_sign": {"agree": 2, "disagree": 0}, "on_each_pair's_order": {"agree": 1, "disagree": 0}}, "HSE06 against r²SCAN": {"on_each_member's_sign": {"agree": 2, "disagree": 0}, "on_each_pair's_order": {"agree": 1, "disagree": 0}, "mean_difference": -0.005, "mean_absolute_difference_as_percent_of_the_mean_size": 0.5, "mean_absolute_difference_in_changes_between_members_as_percent_of_their_mean_size": 4.2}, "PBEsol against r²SCAN": {"on_each_member's_sign": {"agree": 2, "disagree": 0}, "on_each_pair's_order": {"agree": 1, "disagree": 0}, "mean_difference": -0.045, "mean_absolute_difference_as_percent_of_the_mean_size": 4.3, "mean_absolute_difference_in_changes_between_members_as_percent_of_their_mean_size": 4.2}}}]}